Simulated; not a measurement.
{"material": "amorphous SiO₂/largely crystalline HfO₂ with an oxide layer of 50% Mo and 50% Pr", "family": "dipole layers between amorphous silica and largely crystalline hafnia", "design": {"dopant": "Pr", "codopant": "Mo", "share": 50}, "added_cations_1e14_per_cm2": {"Mo": 3.63, "Pr": 3.63}, "method": "Learned potentials made this structure. NEP89 quenched the two films, and PET-MAD relaxed them, and then, with every mass set to 25 u, melted the middle of the stack at 5000 K, held it at 3200 K for 4.5 ps, cooled it to 1400 K in 9 ps and then to 100 K, and relaxed it. r²SCAN in our DFT code at 500 eV (PAW, Γ point, dipole correction) then relaxed it for up to 12 steps, towards 0.12 eV/Å. Atoms tagged 0 stayed where the potentials put them, and those tagged 2 moved as one body. The undoped stacks' and crystalline oxides' values were calculated beforehand in our DFT code, with the same PAW files. A threshold shift is the vacuum step of a blank, which is the same stack with a layer of HfO₂, less this stack's. The learned potential is poor for open 4f shells, so it melted La in place of Pr, and only the DFT relaxation tells the two apart. There Pr is trivalent, with its 4f electrons held in the core, so their levels are left out of the gap.", "check_against_measurements": "This method missed its check: for six elements, differences between mean shifts were 0.32 V off, where 0.25 was allowed and predicting no change gives 0.44. That supports a large change's direction, and not its size. The other quantities are unchecked. No measured shift was compared for Mo. No measured shift was compared for Pr.", "limits": "There is no silicon channel, gate metal or fixed charge, and the layer was put at the interface by hand. The potentials have no explicit long-range electrostatics. PET-MAD's energies favour large dipoles more than r²SCAN's do, so it probably exaggerates differences between layers. The slab's free faces can set its gap. The melt's height is fixed by an assumed volume for each oxide, which the added thickness mostly repeats.", "note": "This is one small glass. Its step scatters from glass to glass by 0.6 to 1.2 V, depending on the layer, so only the mean of many is a prediction. A state's shares are as our DFT code divides it among the atoms, and another division would give other shares.", "caution": "Some of these results are doubtful; see the notes after them.", "zero_of_the_shifts": "The blank only adds HfO₂ to HfO₂, which should shift nothing, yet its vacuum step lies 0.26 ± 0.05 V from that of the stack with no layer, for an unknown cause. So the zero of these shifts is unsure by about that much, and those from the blank were mostly more negative than the measured ones.", "threshold_shift_of_all_cells_V": {"mean": -0.447, "standard_error": 0.077, "cells": 127, "mean_from_the_stack_with_no_layer": -0.185}, "r2SCAN": {"vacuum_step_hafnia_less_silica_eV": 0.166, "slab_gap_eV": 1.637, "highest_filled_state_shares": {"O": 0.95, "Si": 0.0, "Hf": 0.05, "Pr": 0.0, "Mo": 0.0}, "lowest_empty_state_shares": {"O": 0.36, "Si": 0.01, "Hf": 0.02, "Pr": 0.01, "Mo": 0.6}, "threshold_shift_V": -1.134, "largest_force_left_eV_per_angstrom": 0.094, "dopants": {"Mo": {"effective_coordination_number": 4.06, "oxygen_bond_angstrom": 1.807, "share_of_its_oxygens_on_Si": 0.26, "share_of_its_oxygens_on_Hf": 0.32}, "Pr": {"effective_coordination_number": 5.86, "oxygen_bond_angstrom": 2.445, "share_of_its_oxygens_on_Si": 0.52, "share_of_its_oxygens_on_Hf": 0.3}}, "Si_O_Si_bridges": 38, "oxygens_on_one_Si": 19, "O_O_bonds": 0}, "structure_from_the_learned_potentials": {"cell_angstrom": [10.5, 10.5, 30.0], "elements": "O O O Si O O Si O O Si Si Si O O Si Si O Si O Si O Si Si Si O O Si O Si O O O Si Si O O Si O O Si O O Si O O O O O O O O O O Si O Si Si O O Si O O O O O O O O Si O O O O Hf Hf O O O O O O O O Hf Hf O O Hf O O O Hf O O O O Hf Hf O O O O Hf O Hf O O O Hf O Hf Hf O O O O O Hf Hf Hf O O O Hf Hf O O Hf O Hf O O O Hf O Hf O O O O Hf O Hf O O O O Pr O O O Pr O Pr O O O O Mo Mo Mo Mo O O O O O O O Pr", "tags": "01101111001111000100001000001101110101111011110100001100111001111000101021211221222121121211111111222211122221221211122112212211122222112112221111111111111111111111111111", "positions_angstrom": [[9.99, 1.163, 5.228], [8.383, 9.163, 11.083], [5.669, 0.442, 15.134], [6.334, 0.602, 7.018], [10.043, 8.158, 9.22], [5.059, 5.511, 12.441], [4.452, 9.109, 18.736], [0.706, 9.161, 11.165], [8.33, 4.993, 7.721], [7.31, 4.896, 8.985], [0.023, 1.622, 9.077], [4.619, 8.59, 9.812], [7.522, 2.89, 9.333], [9.204, 0.75, 9.338], [10.016, 8.405, 7.609], [2.273, 7.023, 6.838], [2.165, 5.665, 5.94], [9.288, 5.89, 12.838], [5.89, 4.426, 8.304], [10.462, 2.546, 6.018], [2.137, 4.033, 8.01], [7.879, 7.685, 5.795], [3.895, 6.095, 11.448], [8.198, 4.75, 6.104], [9.816, 9.944, 7.108], [5.176, 10.099, 6.466], [4.969, 8.501, 6.688], [7.59, 0.715, 6.0], [7.028, 9.967, 11.465], [9.709, 7.119, 11.847], [8.616, 7.689, 7.233], [2.676, 6.783, 12.207], [0.448, 3.941, 11.126], [9.792, 8.378, 10.814], [2.608, 6.528, 8.363], [9.767, 4.523, 12.07], [9.007, 10.452, 5.783], [4.646, 7.192, 10.556], [3.519, 4.933, 10.316], [7.682, 1.263, 9.379], [2.354, 0.357, 11.804], [3.49, 7.952, 6.244], [5.973, 3.705, 18.588], [1.538, 3.141, 12.02], [7.133, 1.001, 10.898], [6.903, 10.156, 13.077], [8.546, 9.016, 5.031], [10.386, 2.817, 10.135], [6.987, 0.029, 8.383], [0.841, 7.789, 6.888], [8.214, 6.169, 5.261], [1.482, 3.083, 5.657], [5.702, 9.417, 10.716], [6.856, 1.011, 14.092], [6.249, 7.796, 5.95], [5.566, 3.624, 6.906], [2.333, 5.149, 9.202], [5.927, 2.805, 17.238], [1.286, 0.631, 9.327], [2.477, 4.132, 6.425], [10.492, 2.224, 7.6], [5.494, 5.149, 15.111], [4.282, 2.203, 11.488], [3.135, 9.292, 9.881], [7.348, 5.482, 10.396], [5.664, 2.043, 7.218], [4.088, 3.887, 6.277], [4.992, 8.235, 8.277], [1.866, 10.147, 10.471], [6.736, 4.058, 5.857], [1.008, 5.122, 10.145], [9.41, 3.754, 5.674], [3.553, 0.408, 22.955], [0.907, 5.459, 18.871], [2.141, 5.665, 23.44], [2.85, 5.841, 19.072], [7.806, 9.105, 21.399], [8.762, 2.166, 24.919], [8.763, 9.162, 24.92], [7.527, 3.549, 19.13], [1.026, 0.416, 23.154], [6.277, 3.917, 23.155], [0.704, 9.166, 24.966], [1.001, 9.289, 18.756], [10.057, 0.415, 24.547], [4.795, 3.285, 19.618], [8.2, 1.262, 14.89], [2.142, 9.165, 23.44], [7.527, 2.133, 21.4], [8.762, 5.667, 24.922], [7.642, 9.6, 16.494], [3.307, 4.111, 20.685], [2.922, 8.561, 18.858], [4.563, 0.083, 19.375], [0.773, 7.418, 19.799], [3.537, 3.438, 13.788], [6.221, 6.423, 19.929], [8.518, 9.249, 18.179], [8.805, 7.41, 22.962], [3.512, 9.163, 24.913], [8.805, 0.41, 22.964], [0.703, 2.166, 24.968], [0.862, 2.08, 18.479], [7.592, 5.76, 21.264], [6.015, 9.018, 15.599], [6.278, 0.418, 23.154], [3.552, 3.912, 22.956], [1.024, 3.915, 23.152], [4.805, 7.415, 24.541], [9.836, 5.399, 20.212], [7.393, 9.166, 23.447], [2.14, 2.166, 23.439], [10.125, 0.465, 17.86], [5.951, 2.165, 24.968], [10.144, 8.279, 17.442], [2.067, 5.645, 21.416], [5.888, 5.326, 18.366], [4.804, 0.414, 24.54], [10.057, 3.914, 24.546], [3.247, 0.425, 20.823], [1.719, 0.524, 19.529], [1.027, 7.414, 23.154], [6.278, 7.417, 23.156], [8.708, 3.724, 20.74], [4.805, 3.915, 24.541], [5.952, 5.665, 24.969], [10.365, 3.769, 17.6], [9.227, 7.441, 20.799], [4.965, 7.849, 14.048], [7.392, 2.166, 23.446], [3.51, 2.163, 24.91], [3.512, 5.666, 24.911], [0.705, 5.664, 24.966], [10.057, 7.414, 24.546], [7.131, 7.291, 15.15], [3.076, 7.212, 20.614], [3.554, 7.411, 22.955], [7.948, 7.547, 19.211], [2.454, 9.14, 21.337], [8.802, 3.914, 22.964], [7.392, 5.666, 23.448], [5.952, 9.167, 24.968], [8.545, 0.467, 20.81], [9.819, 2.134, 20.198], [4.636, 5.782, 20.965], [5.072, 8.081, 19.856], [1.761, 9.326, 16.732], [4.011, 2.305, 15.878], [2.69, 2.23, 21.367], [2.373, 7.268, 15.247], [0.698, 3.5, 14.982], [6.317, 3.528, 11.591], [6.315, 2.353, 13.43], [2.549, 8.73, 13.274], [0.595, 6.065, 16.812], [8.564, 4.054, 15.719], [2.303, 2.082, 17.183], [0.365, 8.722, 14.452], [6.078, 6.316, 14.058], [10.205, 4.609, 15.776], [3.014, 2.171, 12.696], [0.918, 7.974, 15.934], [9.996, 5.955, 14.318], [3.135, 0.932, 14.028], [7.654, 5.697, 13.092], [9.818, 9.395, 20.004], [7.639, 0.332, 19.033], [1.625, 3.675, 19.532], [5.005, 8.895, 17.246], [8.177, 1.9, 17.029]]}, "structure_after_r2SCAN": {"cell_angstrom": [10.5, 10.5, 30.0], "elements": "O O O Si O O Si O O Si Si Si O O Si Si O Si O Si O Si Si Si O O Si O Si O O O Si Si O O Si O O Si O O Si O O O O O O O O O O Si O Si Si O O Si O O O O O O O O Si O O O O Hf Hf O O O O O O O O Hf Hf O O Hf O O O Hf O O O O Hf Hf O O O O Hf O Hf O O O Hf O Hf Hf O O O O O Hf Hf Hf O O O Hf Hf O O Hf O Hf O O O Hf O Hf O O O O Hf O Hf O O O O Pr O O O Pr O Pr O O O O Mo Mo Mo Mo O O O O O O O Pr", "tags": "01101111001111000100001000001101110101111011110100001100111001111000101021211221222121121211111111222211122221221211122112212211122222112112221111111111111111111111111111", "positions_angstrom": [[9.99, 1.163, 5.228], [8.454, 9.066, 11.074], [6.053, 0.309, 15.261], [6.334, 0.602, 7.018], [10.08, 8.122, 9.204], [5.215, 5.323, 12.351], [4.979, 8.997, 18.586], [0.768, 9.082, 11.164], [8.33, 4.993, 7.721], [7.31, 4.896, 8.985], [0.084, 1.521, 9.04], [4.714, 8.514, 9.848], [7.535, 2.839, 9.367], [9.231, 0.702, 9.305], [10.016, 8.405, 7.609], [2.273, 7.023, 6.838], [2.165, 5.665, 5.94], [9.42, 5.74, 12.777], [5.89, 4.426, 8.304], [10.462, 2.546, 6.018], [2.137, 4.033, 8.01], [7.879, 7.685, 5.795], [4.093, 6.007, 11.372], [8.198, 4.75, 6.104], [9.816, 9.944, 7.108], [5.176, 10.099, 6.466], [4.969, 8.501, 6.688], [7.59, 0.715, 6.0], [7.128, 9.886, 11.495], [9.762, 6.988, 11.78], [8.616, 7.689, 7.233], [2.933, 6.808, 12.108], [0.595, 3.828, 11.094], [9.866, 8.286, 10.812], [2.608, 6.528, 8.363], [9.866, 4.357, 12.017], [9.007, 10.452, 5.783], [4.91, 7.073, 10.479], [3.591, 4.911, 10.239], [7.716, 1.218, 9.396], [2.361, 0.413, 11.725], [3.49, 7.952, 6.244], [6.442, 3.648, 18.346], [1.789, 3.122, 11.897], [7.25, 0.927, 10.941], [7.07, 10.055, 13.114], [8.546, 9.016, 5.031], [10.53, 2.675, 10.136], [6.987, 0.029, 8.383], [0.841, 7.789, 6.888], [8.214, 6.169, 5.261], [1.482, 3.083, 5.657], [5.758, 9.384, 10.775], [7.13, 0.924, 14.144], [6.249, 7.796, 5.95], [5.566, 3.624, 6.906], [2.367, 5.141, 9.198], [6.402, 2.748, 17.005], [1.314, 0.46, 9.228], [2.477, 4.132, 6.425], [10.492, 2.224, 7.6], [5.524, 4.925, 15.019], [4.539, 2.287, 11.41], [3.216, 9.181, 10.011], [7.441, 5.442, 10.4], [5.664, 2.043, 7.218], [4.088, 3.887, 6.277], [4.992, 8.235, 8.277], [1.9, 10.072, 10.461], [6.736, 4.058, 5.857], [1.047, 5.072, 10.136], [9.41, 3.754, 5.674], [4.048, 0.287, 22.701], [1.413, 5.379, 18.644], [2.636, 5.544, 23.186], [3.34, 5.769, 18.821], [8.269, 8.982, 21.14], [9.256, 2.045, 24.665], [9.258, 9.041, 24.666], [7.989, 3.446, 18.891], [1.52, 0.294, 22.9], [6.772, 3.795, 22.901], [1.198, 9.045, 24.712], [1.503, 9.148, 18.53], [10.552, 0.293, 24.293], [5.269, 3.195, 19.364], [8.541, 1.192, 14.78], [2.636, 9.044, 23.186], [8.013, 2.007, 21.138], [9.257, 5.545, 24.668], [8.211, 9.26, 16.137], [3.78, 3.99, 20.435], [3.443, 8.474, 18.65], [5.082, -0.007, 19.165], [1.288, 7.298, 19.603], [3.596, 3.346, 13.752], [6.706, 6.338, 19.732], [9.036, 9.112, 17.878], [9.3, 7.288, 22.708], [4.006, 9.041, 24.659], [9.3, 0.289, 22.709], [1.198, 2.045, 24.713], [1.367, 1.921, 18.19], [8.081, 5.63, 21.02], [6.469, 8.839, 15.441], [6.772, 0.296, 22.9], [4.047, 3.791, 22.702], [1.519, 3.794, 22.898], [5.3, 7.294, 24.287], [10.31, 5.273, 19.932], [7.888, 9.045, 23.193], [2.634, 2.045, 23.185], [10.615, 0.248, 17.607], [6.446, 2.044, 24.714], [10.643, 8.025, 17.284], [2.543, 5.507, 21.152], [6.375, 5.266, 18.15], [5.299, 0.293, 24.286], [10.552, 3.793, 24.292], [3.726, 0.316, 20.583], [2.224, 0.398, 19.258], [1.521, 7.293, 22.899], [6.773, 7.295, 22.902], [9.198, 3.599, 20.498], [5.3, 3.793, 24.286], [6.446, 5.543, 24.714], [10.664, 3.435, 17.285], [9.715, 7.334, 20.553], [5.276, 7.732, 13.932], [7.886, 2.045, 23.192], [4.005, 2.042, 24.656], [4.007, 5.545, 24.657], [1.2, 5.543, 24.712], [10.552, 7.293, 24.292], [7.332, 6.923, 15.152], [3.566, 7.106, 20.399], [4.049, 7.289, 22.701], [8.431, 7.448, 18.976], [2.925, 9.039, 21.094], [9.297, 3.792, 22.709], [7.887, 5.544, 23.194], [6.446, 9.046, 24.714], [9.003, 0.331, 20.545], [10.268, 2.004, 19.898], [5.117, 5.651, 20.723], [5.553, 7.996, 19.746], [2.226, 9.064, 16.495], [4.554, 2.256, 15.63], [3.147, 2.118, 21.101], [2.774, 7.026, 15.022], [0.753, 3.273, 14.618], [6.652, 3.459, 11.679], [6.425, 2.232, 13.554], [2.887, 8.744, 13.216], [1.005, 5.793, 16.581], [8.769, 3.994, 15.585], [2.749, 1.936, 16.861], [0.764, 8.545, 14.28], [6.22, 6.105, 14.031], [10.448, 4.4, 15.578], [3.256, 2.098, 12.583], [1.332, 7.716, 15.728], [10.195, 5.851, 14.204], [3.661, 0.765, 13.772], [7.793, 5.465, 13.038], [10.308, 9.264, 19.782], [8.13, 0.189, 18.735], [2.105, 3.562, 19.2], [5.605, 8.678, 17.148], [8.658, 1.863, 16.967]]}, "notes_on_the_results": {"known_limit": "Where our DFT code holds a lanthanide's 4f shell in the core, it uses pslibrary's PAW files with an added f projector. That projector was set by agreement with VASP, so a repeat in VASP isn't wholly independent. "}, "run_times": ["melt and quench of 2 cells with the learned potential PET-MAD, 64 runs (170 atoms): 4,188 to 8,327 s each on 4 vCPUs (AMD EPYC).", "r²SCAN relaxation in our DFT code, 128 runs (170 atoms): 178 to 1,289 s each on 16 vCPUs (AMD EPYC, Intel Xeon).", "HSE06 single point in our DFT code, 4 runs (170 atoms): 519 to 1,327 s each on 16 vCPUs (AMD EPYC, Intel Xeon)."]}